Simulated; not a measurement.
{"formula": "Zn2VO(PO4)2", "space_group": "I4cm", "property": "core-level binding energy in X-ray photoemission", "of": {"line": "Zn 2p3/2"}, "method": {"name": "r²SCAN+U (U = 1 eV on V) without the valence electrons' spin–orbit coupling, with a core electron taken out of one atom in a supercell of 56 atoms, and the valence electrons relaxed (ΔSCF)", "program": "dft", "known_error": "We have set no line with a U against a measurement. Without one, r²SCAN's own energies in crystals with a gap were usually too high, by up to 1.3 eV for a 1s line and 3.8 for others."}, "notes": ["The spins were started in the crystal's antiferromagnetic order.", "Counted from the valence band's top, an energy tells as much of that top as of the atom's charge, and a spectrum that is counted from the Fermi level would lie higher.", "The energies are the calculation's own, with no measured line to set their scale. In the supercell, the DFT code's search for a lower state of the electrons was off. Satellites, vibrations and surfaces are left out.", "The remaining notes are on the crystal's structure and ground state.", "r²SCAN+U can choose the wrong magnetic order, or give one to a crystal that really has none.", "A U can give moments to a compound with one d electron that really has none, as it does the metal SrVO₃, and VO₂, whose ions really pair."], "values": {"binding_energy_from_the_valence_band_top_eV": 1023.68, "counted_from": "the valence band's top"}, "structure": {"cell": {"a": 8.91, "c": 9.07}, "sites": [["Zn", "8c", 0.1182, 0.6182, 0], ["V", "4a", 0, 0, 0.164], ["P", "8c", 0.1937, 0.6937, 0.6448], ["O", "4a", 0, 0, 0.3382], ["O", "8c", 0.105, 0.605, 0.5275], ["O", "8c", 0.1493, 0.6493, 0.797], ["O", "16d", 0.1354, 0.173, 0.6121]], "relaxed_in": "r²SCAN+U (U = 1 eV on V)", "starting_structure": "a measured one from the Crystallography Open Database"}, "ground_state": {"method": "r²SCAN+U", "program": "dft", "energy_above_hull_meV_per_atom": 5, "magnetic_order": "antiferromagnetic"}, "notes_on_the_results": {"notes": ["The same calculation in plain r²SCAN gives 1024.22 eV.", "The hole leaves the supercell charged. The DFT code adds 0.75 eV for its periodic images, with the electrons' permittivity of 2.9 to 3.1 that it gives in PBEsol+U."]}, "run_times": {"this_property": ["r²SCAN+U single point (28 atoms, 16 k-points, spin-polarised): 19 s on 4 vCPUs (AMD EPYC).", "PBEsol+U DFPT permittivity and Born charges with their ground state (28 atoms, 3×3×3 k-mesh, further k-points of its own for the field's response, spin-polarised): 48 s on 16 vCPUs (AMD EPYC).", "pydefect, image-charge correction: 2 s on 4 vCPUs (AMD EPYC).", "r²SCAN+U ΔSCF core-level binding energy from a ground state and a core-hole run (56 atoms, 8 k-points, spin-polarised): 1.7 min on 16 vCPUs (AMD EPYC).", "r²SCAN single point (28 atoms, 16 k-points, spin-polarised): 38 s on 4 vCPUs (AMD EPYC).", "r²SCAN ΔSCF core-level binding energy from a ground state and a core-hole run (56 atoms, 8 k-points, spin-polarised): 2.5 min on 16 vCPUs (AMD EPYC).", "Together these used 83 vCPU-minutes."]}}